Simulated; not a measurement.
{"formula": "Ra2LaRuO6", "space_group": "Fm-3m", "property": "band gap", "method": {"name": "HSE06, without phonons or spin–orbit coupling", "program": "dft", "known_error": "In our one test on a magnet of a 4d or 5d metal HSE06's gap was about 2 eV wider than the measured one, and in 44 magnetic insulators of 3d metals it missed by 0.7 eV on average."}, "notes": ["Whether the gap is direct is judged in the zone of the magnetic cell, which is twice as large as the crystal's primitive cell and folds its bands.", "Spin–orbit coupling, which is left out, may change this gap.", "The remaining notes are on the crystal's structure and ground state.", "Nearly all the compounds of Ra from which the hull is built are copies of like elements' compounds, so a missing competing phase is likelier than usual.", "The magnetic orders were compared without spin–orbit coupling, which is strong on Ru, and can change which is lowest.", "r²SCAN can choose the wrong magnetic order, or give one to a crystal that really has none."], "structure": {"cell": {"a": 8.648}, "sites": [["Ra", "8c", 0.25, 0.25, 0.25], ["La", "4a", 0, 0, 0], ["Ru", "4b", 0.5, 0.5, 0.5], ["O", "24e", 0.273, 0, 0]], "relaxed_in": "r²SCAN", "starting_structure": "a guess, made by putting other elements into another crystal's structure, with its cell estimated from like compounds, by learned potentials and a fit to DFT's volumes"}, "values": {"band_gap_eV": 2.35, "gap_type": "indirect", "least_direct_gap_eV": 2.47, "band_gap_with_spin_orbit_eV": null}, "ground_state": {"method": "r²SCAN", "program": "dft", "energy_above_hull_meV_per_atom": 0, "band_gap_eV": 1.1, "band_gap_with_spin_orbit_eV": 1.1, "magnetic_order": "antiferromagnetic"}, "notes_on_the_results": {"notes": ["HSE06 with spin–orbit coupling isn't set up here for magnets. The change that the coupling makes in r²SCAN would leave a gap of 2.34 eV, but what it does to this partly filled shell there needn't hold in HSE06.", "The remaining notes are on the crystal's structure and ground state.", "The crystal's relaxation began in space group C2/m with 10 atoms in the primitive cell, and ended within 0.03 Å of the higher symmetry of space group Fm-3m."]}, "run_times": {"this_property": ["HSE06 single point with band energies (20 atoms, 18 k-points, bands at 8 k-points, spin-polarised): 48 s on 32 vCPUs (Intel Xeon)."]}}